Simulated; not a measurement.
{"formula": "SrPdGe2Si", "space_group": "I4mm", "property": "electric field gradients and quadrupole couplings", "method": {"name": "r²SCAN", "program": "our DFT code", "known_error": "In our tests on 74 crystals, 83 quadrupole couplings of various elements lay typically 10% from the measured ones, and within 25% four times in five, though small ones can be far off."}, "notes": ["The gradients are for atoms at rest. Vzz is the tensor's principal value of largest size. A coupling is the size of eQVzz/h, for the isotope's tabulated quadrupole moment Q (Stone, IAEA, INDC(NDS)-0833, 2021).", "The gradient at Pd is what is left of large parts that cancel. In our repeats of gradients over 0.3 × 10²¹ V/m² that passed our other checks, our DFT code's and VASP's sizes differed by over a quarter at 3 of 36 sites of Pd and 12 of 55 of Pt."], "caution": "Some of these results are doubtful; see the notes after them.", "structure": {"cell": {"a": 4.436, "c": 10.106}, "sites": [["Sr", "2a", 0, 0, 0], ["Pd", "2a", 0, 0, 0.3657], ["Ge", "4b", 0, 0.5, 0.245], ["Si", "2a", 0, 0, 0.6043]], "relaxed_in": "r²SCAN", "starting_structure": "a calculated one from the Open Quantum Materials Database"}, "values": {"sites": {"Sr": {"Vzz_1e21_V_per_m2": 2.41, "asymmetry": 0.0, "isotope": "87Sr", "quadrupole_coupling_size_MHz": 17.8, "highest_NQR_line_MHz": 2.96}, "Pd": {"Vzz_1e21_V_per_m2": -3.84, "asymmetry": 0.0, "isotope": "105Pd", "quadrupole_coupling_size_MHz": 61.3, "highest_NQR_line_MHz": 18.4}, "Ge": {"Vzz_1e21_V_per_m2": 8.94, "asymmetry": 0.86, "Vzz_axis": "at right angles to c", "isotope": "73Ge", "quadrupole_coupling_size_MHz": 42.4, "highest_NQR_line_MHz": 6.62}, "Si": {"Vzz_1e21_V_per_m2": -3.04, "asymmetry": 0.0}}}, "ground_state": {"method": "r²SCAN", "program": "our DFT code", "energy_above_hull_meV_per_atom": 13, "magnetic_order": "none"}, "notes_on_the_results": {"notes": ["By Löwdin's projections, Ge's p orbital along the axis of Vzz holds 0.76 electrons, and the two across it 0.96 each on average. These counts move charge from anions to cations, so they compare only between sites with like neighbours, and to about 0.03 electron. In our tests such counts followed large changes of a gradient, but not always those of about 10%.", "At Sr, Pd and Si, a coarser mesh of k-points may change the gradient by up to a quarter, or by 0.04 × 10²¹ V/m² where it is small.", "Where the asymmetry is near 1, Vzz's sign and axis say little."]}, "run_times": {"this_property": ["Our DFT code, r²SCAN single point with electric field gradients, 2 runs (5 atoms): 24 s (2,025 k-points) and 46 s (4,000 k-points) on 4 vCPUs (AMD EPYC).", "Our DFT code, r²SCAN single point (5 atoms, 864 k-points): 19 s on 4 vCPUs (AMD EPYC).", "Together these used 5.9 vCPU-minutes."]}}